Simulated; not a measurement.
{"formula": "LaPt2Ag2", "space_group": "I4/mmm", "property": "relaxed structure and formation energy", "method": {"name": "r²SCAN", "program": "our DFT code", "known_error": "On alloys and other crystals with few anions or none in our tests, it missed measured formation enthalpies by 0.05 eV per atom and volumes by 1.5% on average. Its competing phases and elements may have used any of our builds. Put on one zero, their energies agreed within 0.13 meV per atom in nine of ten, but about one magnetic run in fifty ended in another state."}, "notes": ["A learned potential took the relaxation's first steps, and DFT finished it. No distortion of lower symmetry was looked for, except any that an order of spins or orbitals brings, so the crystal may be unstable against one.", "The values with spin–orbit coupling rest on a further run, with no atom moved. All the others leave it out. In our tests on six compounds, our DFT code and VASP differed by 0.01 eV per atom on average in the coupling's effect on the formation energy.", "The hull is built from a list of measured and predicted phases of these elements, in the same method. Most of those were relaxed by a learned potential and then loosely by DFT, which in a few left the potential's cell as it was.", "In our tests the cohesive energies of 22 transition metals missed by 0.4 eV per atom on average, and a compound carries its elements' errors in proportion.", "The states at the Fermi level are averaged over about 0.1 eV.", "The formation energy is relative to double hcp La, fcc Pt and fcc Ag.", "Our list of phases has no other structure of this formula, so none was compared."], "structure": {"cell": {"a": 4.005, "c": 13}, "sites": [["La", "2a", 0, 0, 0], ["Pt", "4e", 0, 0, 0.3994], ["Ag", "4d", 0, 0.5, 0.25]], "relaxed_in": "r²SCAN", "before_relaxation": {"source": "a calculated one from the Alexandria database", "space_group": "I4/mmm", "cell": {"a": 4.021, "c": 13.159}, "sites": [["La", "2a", 0, 0, 0], ["Pt", "4e", 0, 0, 0.4003], ["Ag", "4d", 0, 0.5, 0.25]]}}, "values": {"formation_energy_eV_per_atom": -0.616, "energy_above_hull_meV_per_atom": 84, "cohesive_energy_eV_per_atom": 4.82, "band_gap_eV": 0.0, "states_at_fermi_level_per_eV_per_atom": 0.43, "unenhanced_sommerfeld_coefficient_mJ_per_K2_per_mol_of_atoms": 1.02, "density_g_per_cm3": 11.86, "volume_Å3_per_atom": 20.85, "magnetic_order": "none", "formation_energy_with_spin_orbit_eV_per_atom": -0.582, "band_gap_with_spin_orbit_eV": 0.0, "states_at_fermi_level_with_spin_orbit_per_eV_per_atom": 0.44, "dimensions_of_bonding": 3, "is_polar": false, "nearest_neighbours_Å": {"Pt–Pt": 2.62, "Pt–Ag": 2.79, "La–Pt": 3.12}, "neighbours": {"La": "8 Pt at 3.12 Å, 8 Ag at 3.82 Å and 4 La at 4.01 Å", "Pt": "1 Pt at 2.62 Å, 4 Ag at 2.79 Å and 4 La at 3.12 Å", "Ag": "4 Pt at 2.79 Å and 4 Ag at 2.83 Å"}, "lowest_mixture_of_other_formulas": [{"formula": "La7Pt16", "space_group": "I-42m", "share_of_atoms": 0.46, "formation_energy_eV_per_atom": -1.148, "structure_is_by_analogy": true}, {"formula": "Ag", "share_of_atoms": 0.4}, {"formula": "La3Pt4", "space_group": "R-3", "share_of_atoms": 0.14, "formation_energy_eV_per_atom": -1.23, "structure_is_from": "the Materials Project"}], "energy_above_that_mixture_meV_per_atom": 84}, "notes_on_the_results": {"notes": ["No lower state came from starting with parallel spins."]}, "run_times": {"relaxation_and_ground_state": ["The learned potential PET-MAD, first guess at the structure, which DFT may not use (5 atoms): 14 s on 4 vCPUs (AMD EPYC).", "Our DFT code, r²SCAN single point, 5 runs (5 atoms): from 8 s (400 k-points, light settings) to 14 s (864 k-points) on 4 vCPUs (Intel Xeon), summing to 56 s.", "Our DFT code, r²SCAN relaxation (5 atoms, 400 k-points, 4 steps): 14 s on 4 vCPUs (Intel Xeon).", "Our DFT code, r²SCAN single point with band energies (5 atoms, 400 k-points, bands at 184 k-points): 20 s on 4 vCPUs (Intel Xeon).", "Our DFT code, r²SCAN single point with density of states (5 atoms, 243 k-points, 1,944-point k-mesh for the density of states): 17 s on 4 vCPUs (Intel Xeon).", "Our DFT code, r²SCAN+SOC single point with density of states (5 atoms, 243 k-points, 1,944-point k-mesh for the density of states): 19 s on 16 vCPUs (Intel Xeon).", "Together these used 13 vCPU-minutes."]}}